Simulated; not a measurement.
{"formula": "NaTl3Be2F8", "space_group": "P-3m1", "property": "orbital make-up of the electronic states", "method": {"name": "r²SCAN, with Löwdin's projections of the states", "program": "our DFT code", "known_error": "In our tests on 61 crystals, our DFT code and VASP agreed within 0.05 eV on a centre and 1 point on a share nine times in ten, but another choice of orbitals often changes a share by 10 to 60% of itself, and typically moves a centre by 0.1 eV, or by 0.3 for an early metal's d and 0.7 for a metal's p."}, "notes": ["Our DFT code projects the states on free atoms' orbitals, made orthogonal by Löwdin's method, and our own script averages over energy, so counts and shares are approximate.", "A shell's centre is the mean energy of the middle 80% of its filled states, over all its element's atoms, and its marks are the means around their 10% and 90% points. Its count includes its share of the bonds, so a formally empty shell has one too.", "What a shell has below the lowest energy that is counted, as in the 2s bands of N, O and F, is left out, so its count can be short.", "Energies are from the valence-band top, and states are counted down to −12 eV, or −17 for Tl 6s. A shell may have gaps between its marks, so its centre is a mean and needn't be a level. Weight in a distant band can pull a mark far out, and the centre too.", "The shares of the highest filled and the lowest empty state are means over any states that are degenerate with them. Those within 0.3 eV can differ, since a flatter band nearby can outweigh that state.", "The rest of the states lies in shells that aren't named, such as most elements' outer s, or in no orbital, as between the atoms. Most metals' empty p shells aren't projected on, so their neighbours' counts and shares take in part of that weight.", "These states are calculated without spin–orbit coupling, which would split Tl 6p.", "The remaining notes are on the crystal's structure and ground state.", "Without spin–orbit coupling, the gap in r²SCAN of a halide of Tl or Pb is typically about 10% too narrow.", "With spin–orbit coupling a gap in r²SCAN is usually too narrow, so it needn't be nearer the real one than the gap without."], "values": {"filled_shells": {"Tl 6s": {"electrons_per_atom": 1.8, "centre_eV": -1.84, "lower_mark_eV": -4.7, "upper_mark_eV": -0.2}, "Tl 6p": {"electrons_per_atom": 0.4, "centre_eV": -3.16, "lower_mark_eV": -4.4, "upper_mark_eV": -1.6}, "F 2p": {"electrons_per_atom": 5.6, "centre_eV": -2.9, "lower_mark_eV": -4.5, "upper_mark_eV": -1.6}}, "shares_within_0.3_eV_of_the_valence_band_top_percent": {"Tl 6s": 56, "F 2p": 40, "Tl 6p": 1, "the rest": 2}, "shares_within_0.3_eV_of_the_conduction_band_bottom_percent": {"Tl 6p": 84, "F 2p": 4, "Tl 6s": 1, "the rest": 12}, "shares_of_the_highest_filled_state_percent": {"Tl 6s": 54, "F 2p": 43, "Tl 6p": 1, "the rest": 2}, "shares_of_the_lowest_empty_state_percent": {"Tl 6p": 84, "F 2p": 3, "the rest": 13}}, "structure": {"cell": {"a": 5.724, "c": 7.459}, "sites": [["Na", "1a", 0, 0, 0], ["Tl", "1b", 0, 0, 0.5], ["Tl", "2d", "1/3", "2/3", 0.1864], ["Be", "2d", "1/3", "2/3", 0.7388], ["F", "2d", "1/3", "2/3", 0.5344], ["F", "6i", 0.1851, 0.8149, 0.8128]], "relaxed_in": "r²SCAN", "starting_structure": "a calculated one from the Materials Project"}, "ground_state": {"method": "r²SCAN", "program": "our DFT code", "energy_above_hull_meV_per_atom": 0, "magnetic_order": "none"}, "run_times": {"this_property": ["Our DFT code, r²SCAN single point with density of states (14 atoms, 100 k-points, 968-point k-mesh for the density of states): 16 s on 16 vCPUs (Intel Xeon)."]}}